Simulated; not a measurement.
{"formula": "YAu2In4", "space_group": "P2_1/m", "property": "orbital make-up of the electronic states", "method": {"name": "r²SCAN, with Löwdin's projections of the states", "program": "our DFT code", "known_error": "In our tests on 61 crystals, our DFT code and VASP agreed within 0.05 eV on a centre and 1 point on a share nine times in ten, but another choice of orbitals often changes a share by 10 to 60% of itself, and typically moves a centre by 0.1 eV, or by 0.3 for an early metal's d and 0.7 for a metal's p."}, "notes": ["Our DFT code projects the states on free atoms' orbitals, made orthogonal by Löwdin's method, and our own script averages over energy, so counts and shares are approximate.", "A shell's centre is the mean energy of the middle 80% of its filled states, over all its element's atoms, and its marks are the means around their 10% and 90% points. Its count includes its share of the bonds, so a formally empty shell has one too.", "Energies are from the Fermi level, and states are counted down to −12 eV, or −17 for Y 4d, In 5s and In 5p. A shell may have gaps between its marks, so its centre is a mean and needn't be a level. Weight in a distant band can pull a mark far out, and the centre too.", "Densities of states are of both spins, and are converged to about 5%, except beside narrow peaks and in dips. Those at the Fermi level are averaged over about 0.1 eV, so beside a steep edge they take in its tail.", "The rest of the states lies in shells that aren't named, such as most elements' outer s, or in no orbital, as between the atoms. Most metals' empty p shells aren't projected on, so their neighbours' counts and shares take in part of that weight.", "The d shell of Y is wide enough to take in part of the neighbours' states, so its weight in the filled states and at the Fermi level can be too high.", "These states are calculated without spin–orbit coupling, which would split Au 5d and In 5p."], "values": {"filled_shells": {"Y 4d": {"electrons_per_atom": 2.1, "centre_eV": -2.59, "lower_mark_eV": -6.8, "upper_mark_eV": -0.4}, "Au 5d": {"electrons_per_atom": 9.5, "centre_eV": -5.44, "lower_mark_eV": -6.4, "upper_mark_eV": -4.3}, "In 5s": {"electrons_per_atom": 1.2, "centre_eV": -5.97, "lower_mark_eV": -9.0, "upper_mark_eV": -1.7}, "In 5p": {"electrons_per_atom": 2.2, "centre_eV": -3.55, "lower_mark_eV": -7.7, "upper_mark_eV": -0.8}}, "states_at_the_fermi_level_per_eV_per_atom": 0.28, "mean_states_per_eV_per_atom_in_ranges_from_the_fermi_level": {"−1.5 to 0 eV": 0.38, "−0.3 to 0 eV": 0.29, "0 to 0.3 eV": 0.25, "0 to 1.5 eV": 0.45}, "shares_at_the_fermi_level_percent": {"In 5p": 43, "Y 4d": 31, "In 5s": 12, "Au 5d": 6, "the rest": 8}, "states_at_the_fermi_level_per_eV_per_atom_of_its_element": {"Y 4d": 0.59, "Au 5d": 0.058, "In 5s": 0.06, "In 5p": 0.21}}, "structure": {"cell": {"a": 7.666, "b": 4.502, "c": 9.658, "beta": 107.6}, "sites": [["Y", "2e", 0.1719, 0.25, 0.2886], ["Au", "2e", 0.7219, 0.25, 0.923], ["Au", "2e", 0.7256, 0.25, 0.4422], ["In", "2e", 0.0924, 0.25, 0.6236], ["In", "2e", 0.0961, 0.25, 0.9286], ["In", "2e", 0.5058, 0.25, 0.6315], ["In", "2e", 0.5338, 0.25, 0.1307]], "relaxed_in": "r²SCAN", "starting_structure": "a calculated one from the Alexandria database"}, "ground_state": {"method": "r²SCAN", "program": "our DFT code", "energy_above_hull_meV_per_atom": 43, "magnetic_order": "none"}, "notes_on_the_results": {"notes": ["Within 1.5 eV of the Fermi level the density of states, per eV and atom and averaged over about 0.1 eV, is highest (0.64) at +1.30 eV. Within 1.5 eV of the Fermi level it is lowest (0.24) at +0.25 eV."]}, "run_times": {"this_property": ["Our DFT code, r²SCAN single point with density of states (14 atoms, 160 k-points, 945-point k-mesh for the density of states): 97 s on 16 vCPUs (Intel Xeon)."]}}